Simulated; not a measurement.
{"formula": "Y2S2BrCl", "space_group": "Pmm2", "property": "band gap", "method": {"name": "HSE06, without phonons or spin–orbit coupling, but for the values that name the coupling", "program": "dft", "known_error": "In our tests on 150 semiconductors to which it gave 1 to 4 eV, HSE06 missed the measured gap by 0.3 eV on average, and was up to about 1 eV too narrow in ionic ones."}, "caution": "The crystal's structure or ground state is in some doubt; see the notes after the results.", "structure": {"cell": {"a": 4.03, "b": 5.354, "c": 7.711}, "sites": [["Y", "1a", 0, 0, 0], ["Y", "1d", 0.5, 0.5, 0.2982], ["S", "1b", 0, 0.5, 0.0585], ["S", "1c", 0.5, 0, 0.243], ["Br", "1b", 0, 0.5, 0.5518], ["Cl", "1c", 0.5, 0, 0.7746]], "relaxed_in": "r²SCAN+rVV10", "starting_structure": "a calculated one from the Open Quantum Materials Database"}, "values": {"band_gap_eV": 3.88, "gap_type": "direct", "valence_top_at": "Γ", "conduction_bottom_at": "Γ", "least_direct_gap_eV": 3.88, "band_gap_with_spin_orbit_eV": 3.86}, "ground_state": {"method": "r²SCAN+rVV10", "program": "dft", "energy_above_hull_meV_per_atom": 7, "band_gap_eV": 3.24, "magnetic_order": "none"}, "notes_on_the_results": {"notes": ["The gap with spin–orbit coupling is HSE06's, less the 0.02 eV that the coupling takes from the gap in r²SCAN on this structure.", "The remaining notes are on the crystal's structure and ground state.", "The crystal's relaxation moved far from the starting structure."]}, "run_times": {"this_property": ["HSE06 single point with band energies (6 atoms, 32 k-points, bands at 3 k-points): 11 s on 16 vCPUs (Intel Xeon).", "r²SCAN single point, 2 runs (6 atoms): 5 s (48 k-points) and 9 s (240 k-points) on 4 vCPUs (Intel Xeon).", "r²SCAN single point with band energies, 2 runs (6 atoms, 48 k-points): 8 s (bands at 87 k-points) and 8 s (bands at 4 k-points) on 4 vCPUs (Intel Xeon).", "r²SCAN+SOC single point with band energies (6 atoms, 48 k-points, with a search for the band edges over many further k-points): 37 s on 16 vCPUs (Intel Xeon).", "Together these used 15 vCPU-minutes.", "Of these, the runs added for a study of the band edges with spin–orbit coupling (methods run: r²SCAN, r²SCAN+SOC) used 12 vCPU-minutes.", "A calculation may also rest on runs that weren't added for it."]}}